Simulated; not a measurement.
{"formula": "Ca2(SO4)2·H2O", "space_group": "C2", "property": "spin–orbit splittings at the band edges", "method": {"name": "r²SCAN with spin–orbit coupling", "program": "dft", "known_error": "In our tests on 11 semiconductors with no atom heavier than tellurium, r²SCAN's split-off energies were typically 5% under the measured ones (in Carrier and Wei, arXiv:cond-mat/0403409), while its gaps are usually too narrow, and its spin splittings have had only one test against measurement (Sakano et al., arXiv:1205.3005)."}, "notes": ["The bands, and so the gap, were made self-consistent with spin–orbit coupling, with no atom moved.", "Coordinates of k are in the reciprocal axes of the conventional cell.", "The remaining notes are on the crystal's structure and ground state.", "The gap in r²SCAN is typically 20 to 30% too narrow, by our tests."], "values": {"r²SCAN_gap_without_the_coupling_eV": 6.67, "r²SCAN_gap_with_the_coupling_eV": 6.67, "valence_top_at": "near k = (0, 0.39, 0)", "conduction_bottom_at": "Γ", "valence_spin_splitting_meV": 2, "conduction_spin_splitting_meV": 0, "conduction_spin_splitting_coefficient_α_eV_Å": "under 0.05"}, "structure": {"cell": {"a": 17.47, "b": 6.92, "c": 12.016, "beta": 133.64}, "sites": [["Ca", "2a", 0, 0, 0], ["Ca", "2b", 0, 0.4935, 0.5], ["Ca", "4c", 0.1644, 0.2912, 0.4004], ["Ca", "4c", 0.1621, 0.8376, 0.8789], ["H", "4c", -0.0288, 0.5743, 0.0275], ["H", "4c", 0.2355, 0.1238, 0.7878], ["H", "4c", 0.1748, 0.9837, 0.6493], ["S", "4c", 0.0796, 0.3297, 0.8545], ["S", "4c", 0.0863, 0.8093, 0.3626], ["S", "4c", 0.2472, 0.4948, 0.7479], ["O", "2a", 0, 0.6581, 0], ["O", "4c", 0.0113, 0.3249, 0.6852], ["O", "4c", 0.0127, 0.8901, 0.2056], ["O", "4c", 0.0089, 0.2838, 0.879], ["O", "4c", 0.0219, 0.7547, 0.3952], ["O", "4c", 0.128, 0.5205, 0.9201], ["O", "4c", 0.1658, 0.9596, 0.4747], ["O", "4c", 0.1653, 0.1855, 0.9304], ["O", "4c", 0.1477, 0.6448, 0.38], ["O", "4c", 0.1916, 1.0094, 0.7432], ["O", "4c", 0.1791, 0.1191, 0.2421], ["O", "4c", 0.1704, 0.6108, 0.7341], ["O", "4c", 0.1835, 0.372, 0.6084], ["O", "4c", 0.1876, 0.873, 0.1123]], "relaxed_in": "r²SCAN", "starting_structure": "a measured one from the Crystallography Open Database"}, "ground_state": {"method": "r²SCAN", "program": "dft", "energy_above_hull_meV_per_atom": 9, "magnetic_order": "none"}, "notes_on_the_results": {"notes": ["Without the coupling, neither edge is a threefold level that lies clear of the other bands, so no split-off energy is given.", "Spins at the valence edge: the band's two branches lie 2.0 meV apart. The edge is a valley away from the k-points at which time reversal makes them meet, so it has no linear coefficient.", "Spins at the conduction edge: the band's two branches lie within 1 meV of each other. Near Γ they have no splitting that is linear in k, or one with a coefficient under 0.05 eV Å."]}, "run_times": {"this_property": ["r²SCAN+SOC single point with band energies (45 atoms, 24 k-points, with a search for the band edges over many further k-points): 2.4 min on 16 vCPUs (AMD EPYC)."]}}